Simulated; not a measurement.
{"reaction": "[WO₂F₂(OH)(H₂O)]⁻ + H⁺ + e⁻ ⇌ [WOF₂(OH)₂]⁻ + H₂O", "what": "Reduction of W(VI) with 2 × fluoride, at a net charge of −1, to W(V), with a proton for each electron", "ligand": {"name": "fluoride", "as_a_neutral_molecule": "HF", "SMILES_without_its_movable_protons,_and_with_its_donors_numbered": "[F-:1]"}, "about": "An equilibrium in water at 25 °C and infinite dilution, of the sort that decides what wet etches, cleans and polishes dissolve and keep in solution. A complex here has one central atom, and is given in its lowest form found, with whatever number of bound waters that has. Ions and ligands are crossed to fill series, so many of these species would really precipitate, polymerise or react further, or form too slowly to be seen, and none of that is considered.", "series": ["Reduction of M(VI) with 2 × fluoride, at a net charge of −1, to M(V), with a proton for each electron", "Reduction of W(VI) with 2 × L, at a net charge of −1, to W(V), with a proton for each electron", "Reduction of W(VI) with n × fluoride, at a net charge of −1, to W(V), with a proton for each electron", "Reduction of W(VI) with 2 × fluoride, at a net charge of q, to W(V), with a proton for each electron"], "method": {"solvent": "There are two models of the water, both inside a continuum. The fuller one gives each solute 12 explicit outer waters, beyond any that are bound to its centre. The other has no outer waters. The continuum has no hydrogen bonds, and hydrates small or highly charged ions too weakly, so without outer waters a reaction that neutralises charge is often too favourable by many powers of ten.", "structures": "The learned potential OrbMol-v2, with a cheap continuum and corrections from DFT, searched the number of bound waters, the donors, the protons' places, the shape and the conformation. The lowest forms were then relaxed in B3LYP-D4 by PySCF, in C-PCM water with SMD's radii, with def2-SVP on H to F, def2-TZVP on heavier atoms (less the main groups' f functions), and diffuse functions on N, chalcogens and halogens. They were ranked by their free energy in ωB97M-V, the main method, less 8 kJ/mol for each bound water, which is our estimate of its gain from outer waters. The lowest was given outer waters, as were any close second and any likely form with one or two more bound waters, which may last only among outer ones. The lowest of those was then taken, by that method and the potential's vibrations, or by DFT's own where those were in doubt. It's used in every method. The model with no outer waters uses the form from which that cluster was begun, which needn't be its own lowest. Except under its clusters, a species is described below as it is with no outer waters.", "outer_waters": "The learned potential searched about 250 arrangements of the outer waters on that form, and B3LYP-D4 relaxed the whole of the likeliest cluster in which the solute keeps its protons and ligands. Its vibrations are from one-sided differences of DFT's forces, less the potential's estimate of their anharmonic error. A solute X has the chemical potential of X(H₂O)₁₂, less that of (H₂O)₁₂ at a twelfth of the liquid's concentration. One minimum so stands for the liquid's many arrangements. Bound waters may come off as it relaxes, which leaves more than 12 outer ones, and those further ones are subtracted at water's own chemical potential. The solute's conformation isn't searched again among the waters, so it may keep an inner hydrogen bond that they would really open. A free ligand, or an ion with only water's ligands, usually has the mean of two or three independent searches. Any CCSD(T) value with outer waters is ωB97M-V's, plus what CCSD(T) changes in the reaction without them, in which each proton is for this counted as H₃O⁺ less H₂O. There is none if a species has another form among the waters.", "free_energies": "All methods share the terms for nuclear motion: a rigid rotor with B3LYP-D4's unscaled harmonic vibrations, from differences of its forces, with Grimme's free-rotor entropy for modes under about 100 cm⁻¹. Small imaginary wavenumbers, which waters' nearly free turns often give, count as real. The terms include the spin's multiplicity and the symmetry number, which for a complex and its clusters is that of its donors on the nearest ideal polyhedron, halved if it's chiral and its ligand isn't. A linear complex has the whole molecule's, if that is larger. Other forms, conformers and orbital degeneracy aren't counted. Solutes are at 1 mol/L, and water is the pure liquid.", "stand_ins": "So it searched again, with a closed-shell element standing in for the centre, for the forms and outer waters of [WO₂F₂(OH)(H₂O)]⁻, and for the forms and outer waters of [WOF₂(OH)₂]⁻. DFT relaxed both results with the real element, and the second was taken if it was clearly lower or a new form.", "energies": "Final energies are single points by PySCF, in the def2-TZVPD basis with density fitting, in SMD's continuum of water at 25 °C, with SMD18's radii for Br and I and at least 2 Å for each metal. Elements past Kr have def2's scalar-relativistic core potentials, and there is no other relativity, no spin–orbit coupling and no counterpoise correction. The second continuum is C-PCM, with 1.2 times the van der Waals radii (1.32 Å for H, and at least 2.4 Å for metals) and no surface tensions. The values in a vacuum are on the same structures. There most ions with two or more negative charges don't bind their last electrons, which only the basis holds in. Open shells are unrestricted. Several fillings of the centre's open shell were tried where its levels lie close.", "water": "With outer waters, a water molecule's chemical potential is the step from (H₂O)₁₂ to (H₂O)₁₃, by the means of about 16 searches of each. Without them, it's that of one molecule in the continuum, at 55.34 mol/L.", "electrons": "The electron is at the standard hydrogen electrode, with H₂ gas at 1 bar calculated in the same method.", "properties": "Charges, spins and Wiberg's bond orders are of ωB97M-V's orbitals in SMD, in intrinsic atomic orbitals that are built on the free atoms' Hartree–Fock orbitals. The frontier levels are that calculation's too, where the lowest empty one is often a diffuse state, and the dipole is about the centre of mass.", "tests": "Of 464 species that were searched again with twice the starts, 13 came out over 14 kJ/mol lower with outer waters, which is 2.5 powers of ten in a constant, and 13 as much higher. The largest fall was 25 kJ/mol. Of 925 searches of outer waters on ions that had several, 1 ended over 25 kJ/mol above their middle one, or the lower of two. Such a stray is left out, but wouldn't be noticed in a complex with a ligand, which nearly always has only one. In 189 reactions with no outer waters, ωB97M-V/def2-QZVPPD was 2.9 kJ/mol from the main method on average (4.2% of their free energies' mean size). In 189 reactions with no outer waters, ωB97M-V by Psi4 was 0.9 kJ/mol from the main method on average (1.3% of their free energies' mean size).", "runs": "The runs below include those on rival forms, whose warnings needn't apply to the forms that are used."}, "results": [{"model": "with 12 outer waters", "equation": "[WO₂F₂(OH)(H₂O)]⁻ + H⁺ + e⁻ ⇌ [WOF₂(OH)₂]⁻ + H₂O", "known_error": "Against 76 potentials that were measured, or follow from measured constants, ωB97M-V's values with 12 outer waters were 0.20 V off on average (34% of their mean size), with a mean error of +0.12. The other methods' average misses were: PBE0-D3(BJ) 0.19, r²SCAN-D4 0.31, CCSD(T) 0.08 (on 12). Between like-charged cases that differ only in the ion or the ligand, the 104 changes were off by 35% of their measured mean size, and 96% of the 83 of 0.2 V or more had the right sign. Within one oxidation state, the 46 changes were off by 14% of their measured mean size, and 100% of the 35 of 0.2 V or more had the right sign. The check of ωB97M-V, whose marks were 0.3 V, 50% and 85%, was passed. For the 6 with this case's charges, the mean error was +0.17, with a standard deviation of 0.39. Too few have this ion or this ligand to give an error for those.", "scatter": "Independent searches of one solute's outer waters scatter by about 6 kJ/mol, which here is a standard deviation of about 0.08 in the value.", "standard potential against the hydrogen electrode, in V": {"ωB97M-V": -0.57, "PBE0-D3(BJ)": -0.55, "r²SCAN-D4": -0.92}, "agreement": "The 3 methods agree in sign, and span 0.37, or 65% of ωB97M-V's value. They share the structures and the model of the water, whose errors aren't in that spread."}, {"model": "with no outer waters", "equation": "[WO₂F₂(OH)(H₂O)]⁻ + H⁺ + e⁻ ⇌ [WOF₂(OH)₂]⁻ + H₂O", "known_error": "Against 76 potentials that were measured, or follow from measured constants, ωB97M-V's values with no outer waters were 0.47 V off on average (83% of their mean size), with a mean error of +0.43. The other methods' average misses were: PBE0-D3(BJ) 0.36, r²SCAN-D4 0.27, LC-ωPBE-D3(BJ) 0.44, CCSD(T) 0.29 (on 12). Between like-charged cases that differ only in the ion or the ligand, the 104 changes were off by 29% of their measured mean size, and 99% of the 83 of 0.2 V or more had the right sign. Within one oxidation state, the 46 changes were off by 18% of their measured mean size, and 100% of the 35 of 0.2 V or more had the right sign. The check of ωB97M-V, whose marks were 0.3 V, 50% and 85%, was missed. For the 6 with this case's charges, the mean error was +0.29, with a standard deviation of 0.45. Too few have this ion or this ligand to give an error for those.", "standard potential against the hydrogen electrode, in V": {"ωB97M-V": -0.44, "PBE0-D3(BJ)": -0.49, "r²SCAN-D4": -0.84, "LC-ωPBE-D3(BJ)": -0.34}, "agreement": "The 4 methods agree in sign, and span 0.50, or 114% of ωB97M-V's value. They share the structures and the model of the water, whose errors aren't in that spread.", "in_another_continuum": {"ωB97M-V in C-PCM": -0.47}}], "change_per_unit_of_pH_V": -0.059, "free_energy's_parts_kJ_per_mol, with H₂ as the reductant": {"ωB97M-V energy in a vacuum": 29.2, "ωB97M-V SMD solvation": 14.5, "B3LYP-D4 nuclear motion, with spin and symmetry": -1.2, "total with no outer waters": 42.6, "ωB97M-V change to the model with outer waters": 12.6, "total with 12 outer waters": 55.1}, "species": [{"species": "[WO₂F₂(OH)(H₂O)]⁻", "spin": "singlet", "coordination_number": 6, "shape": "distorted octahedral", "opposite_each_other": ["F and O", "F and OH", "H₂O and O"], "bonds_to_the_centre": [{"donor": "F", "B3LYP-D4_lengths_Å": [1.952, 2.014], "ωB97M-V_bond_orders": [0.56, 0.45]}, {"donor": "O", "B3LYP-D4_lengths_Å": [1.739, 1.748], "ωB97M-V_bond_orders": [1.63, 1.6]}, {"donor": "OH", "B3LYP-D4_lengths_Å": [1.947], "ωB97M-V_bond_orders": [0.75]}, {"donor": "H₂O", "B3LYP-D4_lengths_Å": [2.417], "ωB97M-V_bond_orders": [0.17]}], "ωB97M-V_charges_e": {"W": 2.13, "F, on average": -0.63, "O, on average": -0.76, "OH": -0.46, "H₂O": 0.11}, "most_positive_proton": {"on": "O", "ωB97M-V_charge_e": 0.431, "B3LYP-D4_bond_length_Å": 0.971}, "ωB97M-V_levels_eV": {"highest filled": -10.572, "lowest empty": 0.867}, "ωB97M-V_dipole_D": 7.74, "ωB97M-V_SMD_solvation_energy_kJ_per_mol": -302.1, "B3LYP-D4_zero_point_energy_kJ_per_mol": 124.4, "symmetry_number": 0.5, "searched": {"relaxations by the learned potential": 528, "constitutions ranked by DFT": 23, "forms that DFT began to relax": 16}, "other_forms": [{"form": "[WO₂F₂(OH)]⁻", "spin": "singlet", "shape": "trigonal bipyramidal", "donors": {"F": 2, "O": 2, "OH": 1}, "free_energy_above_it_with_no_outer_waters_kJ_per_mol": {"ωB97M-V": 4.6, "PBE0-D3(BJ)": -1.5, "r²SCAN-D4": 5.2, "LC-ωPBE-D3(BJ)": 1.1}}], "B3LYP-D4_harmonic_wavenumbers_cm⁻¹": "62 148 160 162 192 206 235 268 284 306 330 360 423 458 531 552 594 762 873 954 1568 3751 3789 3826", "B3LYP-D4_atoms_Å": "W 0.000 0.000 0.000; F -0.811 -1.768 0.521; F 1.289 -0.542 1.362; O 0.328 1.712 0.132; O 0.926 -0.515 -1.379; O -1.749 0.278 -0.809; O -1.197 0.409 2.060; H -2.257 -0.531 -0.980; H -1.725 1.224 2.045; H -1.824 -0.301 2.277", "its_clusters_with_outer_waters": [{"hydrogen_bonds_given_to_the_outer_waters": 3, "hydrogen_bonds_taken_from_them": 6, "ωB97M-V_charge_on_them_e": -0.09, "B3LYP-D4_bonds_to_the_centre_Å": {"F": [1.966, 2.056], "O": [1.736, 1.75], "OH": [1.941], "H₂O": [2.296]}, "ωB97M-V_chemical_potential_less_that_with_no_outer_waters_kJ_per_mol": 0.3}], "the_first_cluster's_B3LYP-D4_atoms_Å": "W 0.000 0.000 0.000; F -0.293 -2.002 -0.367; F 1.244 -0.831 1.276; O 0.024 1.542 0.826; O 1.147 0.227 -1.284; O -1.626 0.281 -1.023; O -1.495 -0.648 1.617; H -2.329 -0.421 -1.107; H -2.063 0.073 1.993; H -2.108 -1.399 1.436; O -0.449 -2.912 4.099; H -0.034 -2.013 4.110; H -1.353 -2.772 4.419; O -1.478 -2.952 -2.622; H -0.924 -2.716 -1.848; H -2.345 -2.572 -2.367; O -3.523 -1.601 -1.261; H -3.524 -2.077 -0.396; H -4.430 -1.295 -1.407; O -1.215 1.259 -3.551; H -1.391 0.961 -2.626; H -2.083 1.510 -3.900; O -3.065 1.361 2.543; H -3.944 1.087 2.846; H -3.199 1.799 1.662; O -0.735 -3.953 1.531; H -0.412 -3.282 0.895; H -0.567 -3.565 2.423; O 0.874 -0.497 3.995; H 1.126 -0.619 3.059; H 0.333 0.327 3.970; O -3.104 2.380 0.027; H -3.955 2.382 -0.437; H -2.583 1.658 -0.399; O -0.491 1.912 3.554; H -1.455 1.773 3.470; H -0.204 1.889 2.614; O 2.320 -1.457 -4.113; H 1.344 -1.374 -4.266; H 2.652 -1.912 -4.900; O -0.388 -1.230 -4.504; H -0.680 -0.334 -4.217; H -0.805 -1.847 -3.855; O -3.155 -2.811 1.152; H -3.802 -3.009 1.845; H -2.378 -3.411 1.308"}, {"species": "[WOF₂(OH)₂]⁻", "spin": "doublet", "spins_tried": ["doublet"], "ωB97M-V_⟨S²⟩": 0.754, "coordination_number": 5, "shape": "distorted trigonal bipyramidal", "opposite_each_other": ["F and F"], "bonds_to_the_centre": [{"donor": "F", "B3LYP-D4_lengths_Å": [1.97, 1.972], "ωB97M-V_bond_orders": [0.56, 0.55]}, {"donor": "O", "B3LYP-D4_lengths_Å": [1.727], "ωB97M-V_bond_orders": [1.71]}, {"donor": "OH", "B3LYP-D4_lengths_Å": [1.965, 1.965], "ωB97M-V_bond_orders": [0.72, 0.72]}], "ωB97M-V_charges_e": {"W": 2.0, "F, on average": -0.62, "O": -0.76, "OH, on average": -0.5}, "ωB97M-V_spin_on_the_centre": 0.94, "most_positive_proton": {"on": "O", "ωB97M-V_charge_e": 0.393, "B3LYP-D4_bond_length_Å": 0.971}, "ωB97M-V_levels_eV": {"highest filled": -7.495, "lowest empty": 0.873}, "ωB97M-V_dipole_D": 3.98, "ωB97M-V_SMD_solvation_energy_kJ_per_mol": -256.8, "B3LYP-D4_zero_point_energy_kJ_per_mol": 87.0, "symmetry_number": 2, "searched": {"relaxations by the learned potential": 264, "constitutions ranked by DFT": 20, "forms that DFT began to relax": 14}, "other_forms": [{"form": "[WOF₂(OH)₂(H₂O)]⁻", "spin": "doublet", "shape": "octahedral", "donors": {"F": 2, "O": 1, "OH": 2, "H₂O": 1}, "free_energy_above_it_with_no_outer_waters_kJ_per_mol": {"ωB97M-V": 1.7, "PBE0-D3(BJ)": 7.5, "r²SCAN-D4": 2.0, "LC-ωPBE-D3(BJ)": 4.6}}], "B3LYP-D4_harmonic_wavenumbers_cm⁻¹": "99 191 195 220 227 245 248 404 410 518 526 576 616 797 810 947 3755 3758", "B3LYP-D4_atoms_Å": "W 0.000 0.000 0.000; F 1.514 1.251 -0.141; F -0.883 -1.763 0.026; O -1.328 1.077 0.243; O 0.399 -0.399 -1.882; O 0.897 -0.594 1.645; H -0.075 -1.171 -2.231; H 0.527 -1.407 2.026", "forms_compared_with_outer_waters": {"about": "Each is from its own search, and as DFT left it. Their free energies are by ωB97M-V and the learned potential's vibrations, and are unsure by about 10 kJ/mol. ", "forms": [{"form": "[WOF₂(OH)₂]⁻", "spin": "doublet", "shape": "trigonal bipyramidal", "donors": {"F": 2, "O": 1, "OH": 2}, "free_energy_kJ_per_mol": 0}, {"form": "[WOF₂(OH)₂(H₂O)]⁻", "spin": "doublet", "shape": "octahedral", "donors": {"F": 2, "O": 1, "OH": 2, "H₂O": 1}, "free_energy_kJ_per_mol": 12}]}, "its_clusters_with_outer_waters": [{"hydrogen_bonds_given_to_the_outer_waters": 2, "hydrogen_bonds_taken_from_them": 7, "ωB97M-V_charge_on_them_e": -0.2, "B3LYP-D4_bonds_to_the_centre_Å": {"F": [1.96, 2.017], "O": [1.73], "OH": [1.947, 1.955]}, "ωB97M-V_chemical_potential_less_that_with_no_outer_waters_kJ_per_mol": 3.9}], "the_first_cluster's_B3LYP-D4_atoms_Å": "W 0.000 0.000 0.000; F 1.682 0.985 -0.207; F -1.341 -1.495 0.186; O -1.116 1.321 0.037; O 0.437 -0.794 -1.732; O 0.746 -0.585 1.701; H -0.092 -1.563 -2.080; H 0.272 -1.267 2.243; O -0.747 -3.010 -2.770; H -1.638 -3.078 -2.356; H -0.190 -3.675 -2.311; O -3.199 -2.860 -1.433; H -2.735 -2.223 -0.859; H -3.272 -3.663 -0.871; O 2.738 -2.429 -1.246; H 2.970 -2.214 -0.311; H 2.023 -1.794 -1.464; O -2.985 1.266 2.314; H -3.056 0.297 2.448; H -2.361 1.352 1.569; O -0.582 -4.083 0.832; H -0.817 -3.177 0.550; H 0.062 -4.379 0.145; O -3.110 -4.971 0.404; H -3.177 -5.914 0.193; H -2.150 -4.791 0.586; O -0.398 -2.561 3.253; H -0.320 -3.270 2.583; H -1.332 -2.263 3.164; O 3.238 -1.716 1.389; H 2.362 -1.290 1.563; H 3.264 -2.483 1.979; O 1.083 -4.565 -1.293; H 1.783 -3.858 -1.265; H 1.531 -5.386 -1.544; O 1.979 0.332 -3.702; H 2.862 -0.041 -3.562; H 1.429 -0.066 -2.985; O -2.883 -1.555 2.484; H -3.579 -2.255 2.423; H -2.449 -1.557 1.609; O -4.685 -3.620 2.200; H -4.777 -4.130 3.019; H -4.155 -4.196 1.597"}], "run_times": ["a search by a learned potential (OrbMol-v2, with a cheap continuum), with single points by B3LYP-D4 in C-PCM water in PySCF, 2 runs (3 to 13 atoms): 18 to 100 s each on 8 vCPUs (AMD EPYC).", "relaxation of the likeliest forms by B3LYP-D4 in C-PCM water, in PySCF, 4 runs (3 to 10 atoms): 17 to 245 s each on 4 vCPUs (AMD EPYC, Intel Xeon).", "a search by a learned potential (OrbMol-v2, with a cheap continuum), with single points and forces by B3LYP-D4 in C-PCM water in PySCF, 2 runs (13 to 14 atoms): 189 to 301 s each on 8 vCPUs (AMD EPYC).", "a search by a learned potential (OrbMol-v2, with a cheap continuum and a closed-shell stand-in for the centre), with single points by B3LYP-D4 in C-PCM water in PySCF (13 atoms): 86 s on 8 vCPUs (AMD EPYC).", "a search by a learned potential (OrbMol-v2, with a cheap continuum and a closed-shell stand-in for the centre), with single points and forces by B3LYP-D4 in C-PCM water in PySCF, 2 runs (13 to 14 atoms): 151 to 195 s each on 8 vCPUs (AMD EPYC, Intel Xeon).", "vibrations by B3LYP-D4 in C-PCM water, in PySCF, 5 runs (2 to 10 atoms): 5 to 296 s each on 4 vCPUs (AMD EPYC).", "def2-TZVPD single points in PySCF, in four functionals in SMD water, and in ωB97M-V also in C-PCM and a vacuum, 13 runs (2 to 11 atoms): 5 to 455 s each on 4 vCPUs (AMD EPYC, Intel Xeon).", "a search for forms with more bound waters by a learned potential (OrbMol-v2, with a cheap continuum), with single points by B3LYP-D4 in C-PCM water in PySCF (13 atoms): 30 s on 8 vCPUs (Intel Xeon).", "a search of outer waters by a learned potential (OrbMol-v2, with a cheap continuum), 3 runs (44 to 47 atoms): 457 to 941 s each on 32 vCPUs (AMD EPYC, Intel Xeon).", "relaxation with outer waters by B3LYP-D4 in C-PCM water, in PySCF, 6 runs (44 to 47 atoms): 659 to 1,513 s each on 16 vCPUs (AMD EPYC, Intel Xeon).", "a search of outer waters by a learned potential (OrbMol-v2, with a cheap continuum), with a closed-shell stand-in for the centre, 3 runs (44 to 47 atoms): 612 to 862 s each on 32 vCPUs (AMD EPYC, Intel Xeon).", "vibrations with outer waters by B3LYP-D4 in C-PCM water, in PySCF, 4 runs (44 to 46 atoms): 1,347 to 1,795 s each on 32 vCPUs (AMD EPYC, Intel Xeon).", "def2-TZVPD single points in PySCF, in three functionals in SMD water, 3 runs (44 to 47 atoms): 855 to 1,677 s each on 16 vCPUs (AMD EPYC).", "relaxation of the likeliest forms by B3LYP-D4 in C-PCM water, in PySCF, 2 runs (11 atoms): 312 to 548 s each on 8 vCPUs (AMD EPYC).", "vibrations by B3LYP-D4 in C-PCM water, in PySCF (11 atoms): 132 s on 16 vCPUs (Intel Xeon).", "relaxation by B3LYP-D4 in C-PCM water, in PySCF (2 atoms): 17 s on 4 vCPUs (AMD EPYC)."]}